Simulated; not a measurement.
{"formula": "La5Au2", "space_group": "C2/c", "property": "relaxed structure and formation energy", "method": {"name": "r²SCAN", "program": "our DFT code", "known_error": "On alloys and other crystals with few anions or none in our tests, it missed measured formation enthalpies by 0.05 eV per atom and volumes by 1.5% on average. Its competing phases and elements may have used any of our builds. Put on one zero, their energies agreed within 0.13 meV per atom in nine of ten, but about one magnetic run in fifty ended in another state."}, "notes": ["The values with spin–orbit coupling rest on a further run, with no atom moved. All the others leave it out. In our tests on six compounds, our DFT code and VASP differed by 0.01 eV per atom on average in the coupling's effect on the formation energy.", "The hull is built from a list of measured and predicted phases of these elements, in the same method. Most of those were relaxed by a learned potential and then loosely by DFT, which in a few left the potential's cell as it was.", "In our tests the cohesive energies of 22 transition metals missed by 0.4 eV per atom on average, and a compound carries its elements' errors in proportion.", "The states at the Fermi level are averaged over about 0.1 eV.", "A label such as La1 counts that element's sites, in the structure's order.", "The formation energy is relative to double hcp La and fcc Au.", "Our list of phases has no other structure of this formula, so none was compared."], "structure": {"cell": {"a": 17.91, "b": 7.053, "c": 7.352, "beta": 95.74}, "sites": [["La", "4e", 0, 0.0633, 0.25], ["La", "8f", 0.0909, 0.3883, 0.9485], ["La", "8f", 0.2227, 0.0617, 0.3075], ["Au", "8f", 0.112, 0.1985, 0.5716]], "relaxed_in": "r²SCAN", "before_relaxation": {"source": "a calculated one from the Alexandria database", "space_group": "C2/c", "cell": {"a": 17.954, "b": 7, "c": 7.404, "beta": 96.08}, "sites": [["La", "4e", 0, 0.071, 0.25], ["La", "8f", 0.0916, 0.3889, 0.9436], ["La", "8f", 0.2228, 0.0707, 0.3029], ["Au", "8f", 0.1117, 0.1943, 0.5739]]}}, "values": {"formation_energy_eV_per_atom": -0.517, "energy_above_hull_meV_per_atom": 24, "cohesive_energy_eV_per_atom": 4.3, "band_gap_eV": 0.0, "states_at_fermi_level_per_eV_per_atom": 1.03, "unenhanced_sommerfeld_coefficient_mJ_per_K2_per_mol_of_atoms": 2.43, "density_g_per_cm3": 7.82, "volume_Å3_per_atom": 33.0, "magnetic_order": "none", "formation_energy_with_spin_orbit_eV_per_atom": -0.541, "band_gap_with_spin_orbit_eV": 0.0, "states_at_fermi_level_with_spin_orbit_per_eV_per_atom": 1.01, "dimensions_of_bonding": 3, "is_polar": false, "nearest_neighbours_Å": {"La–Au": 3.06}, "neighbours": {"La1": "4 Au (2 at 3.09 and 2 at 3.11 Å) and 8 La at 3.68 to 3.97 Å", "La2": "3 Au (1 at 3.06, 1 at 3.13 and 1 at 3.86 Å, the nearest two 130° apart) and 10 La at 3.68 to 4.15 Å", "La3": "3 Au (1 at 3.07, 1 at 3.10 and 1 at 3.45 Å) and 10 La at 3.78 to 4.15 Å", "Au": "8 La at 3.06 to 3.86 Å"}, "lowest_mixture_of_other_formulas": [{"formula": "La2Au", "space_group": "Pnma", "share_of_atoms": 0.857, "formation_energy_eV_per_atom": -0.632, "structure_is_from": "the Materials Project"}, {"formula": "La", "share_of_atoms": 0.143}], "energy_above_that_mixture_meV_per_atom": 24}, "notes_on_the_results": {"notes": ["DFT reaches this structure both by itself and after a learned potential has taken the relaxation's first steps. No distortion of lower symmetry was looked for, except any that an order of spins or orbitals brings, so the crystal may be unstable against one.", "No lower state came from starting with parallel or opposed spins. The first, coarse run had moments, which died in the relaxation."]}, "run_times": {"relaxation_and_ground_state": ["The learned potential PET-MAD, first guess at the structure, which DFT may not use (14 atoms): 23 s on 4 vCPUs (AMD EPYC).", "Our DFT code, r²SCAN single point, 13 runs (14 atoms): from 26 s (72 k-points, light settings) to 5.6 min (72 k-points, spin-polarised, light settings) on 4 vCPUs, summing to 29 min.", "Our DFT code, r²SCAN single point, 4 runs (spin-polarised, light settings): from 18 s (14 atoms, 72 k-points) to 67 s (28 atoms, 36 k-points) on 16 vCPUs (AMD EPYC), summing to 3.0 min.", "Our DFT code, r²SCAN relaxation, 2 runs (14 atoms): 15 s (36 k-points, 4 steps) and 4.1 min (100 k-points, spin-polarised, 9 steps) on 16 vCPUs (AMD EPYC).", "Our DFT code, r²SCAN relaxation (14 atoms, 100 k-points, spin-polarised, 9 steps): 14 min on 4 vCPUs (Intel Xeon Platinum 8488C).", "Our DFT code, r²SCAN single point with band energies (14 atoms, 120 k-points, bands at 157 k-points): 2.9 min on 4 vCPUs (Intel Xeon Platinum 8375C).", "Our DFT code, r²SCAN single point with density of states (14 atoms, 48 k-points, 384-point k-mesh for the density of states): 29 s on 16 vCPUs (AMD EPYC).", "Our DFT code, r²SCAN+SOC single point with density of states (14 atoms, 48 k-points, 384-point k-mesh for the density of states): 6 s on one H100 GPU.", "Together these used 5.2 vCPU-hours and 6 s of an H100."]}}